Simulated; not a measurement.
{"formula": "CaMg3O4", "space_group": "Pmmm", "property": "refractive index and optical absorption", "method": {"name": "r²SCAN by independent particles, moved to HSE06's gap, without excitons, local fields, phonons or spin–orbit coupling", "program": "dft", "known_error": "In our tests on 54 crystals with direct gaps over 1.2 eV, it missed the refractive index measured below the gap by 3% on average, while Abbe numbers were about a quarter too high, and absorption near the edge was often only half the measured."}, "notes": ["The onsets rest on HSE06's gap, which is too narrow in such oxides, and leave out excitons, which lower a real edge and so take back some of that error: little of it in MgO, and more than all of it in cubic Li₂O.", "The remaining notes are on the crystal's structure and ground state.", "The gap in r²SCAN is typically 20 to 30% too narrow, by our tests."], "structure": {"cell": {"a": 3.067, "b": 4.426, "c": 6.198}, "sites": [["Ca", "1a", 0, 0, 0], ["Mg", "1c", 0, 0, 0.5], ["Mg", "2t", 0.5, 0.5, 0.2617], ["O", "1e", 0, 0.5, 0], ["O", "1g", 0, 0.5, 0.5], ["O", "2s", 0.5, 0, 0.2734]], "relaxed_in": "r²SCAN", "starting_structure": "a calculated one from the Open Quantum Materials Database"}, "values": {"refractive_index_at_long_wavelengths": 1.75, "electronic_permittivity": 3.07, "refractive_index_at_589_nm": 1.77, "refractive_index_at_589_nm_by_polarisation": {"along a": 1.77, "along b": 1.78, "along c": 1.77}, "birefringence_at_long_wavelengths": 0.014, "birefringence_at_589_nm": 0.014, "abbe_number": 54, "onset_of_direct_absorption_at_1_per_μm_eV": 5.78, "onset_above_band_gap_eV": 0.03, "onset_of_direct_absorption_at_10_per_μm_eV": 6.66, "direct_absorption_at_589_nm_per_μm": 0, "efficiency_of_an_ideal_solar_cell_0.5_μm_thick_by_direct_absorption_percent": 0.0}, "ground_state": {"method": "r²SCAN", "program": "dft", "energy_above_hull_meV_per_atom": 101, "magnetic_order": "none"}, "notes_on_the_results": {"notes": ["Every transition is moved up by 0.84 eV, which makes the least direct gap 5.75 eV, as in HSE06. That is also its band gap.", "The transition across r²SCAN's least direct gap, at Γ, is allowed: its Kane energy 2|p|²/m is 5.97 eV, as a mean over polarisations (0.00 along a, 9.3 along b and 8.6 along c). That is summed over the 2 transitions within about 0.03 eV of the lowest. Another strong transition lies only 0.13 eV higher, and isn't counted.", "Some polarisation reaches 1 per μm at 5.76 eV, and at 5.89 eV all of them do, a spread of 0.13 eV. By axis, it is first reached at 5.89 eV along a, 5.77 eV along b and 5.76 eV along c.", "Up to 13 eV, the mean ε₂, smoothed, has peaks of 4.3 at 9.9 eV and 3.2 at 12.2 eV."]}, "run_times": {"this_property": ["HSE06 single point with band energies (8 atoms, 72 k-points, bands at 4 k-points): 8 s on 16 vCPUs (AMD EPYC).", "r²SCAN single point with independent-particle optics, 2 runs (8 atoms, 210 k-points): 8 s (1 k-point for the optics, 20 empty bands) and 71 s (26 empty bands) on 4 vCPUs (AMD EPYC).", "Together these used 7.4 vCPU-minutes."]}}